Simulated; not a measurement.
{"formula": "SrAg2Zn5", "space_group": "Immm", "property": "relaxed structure and formation energy", "method": {"name": "r²SCAN", "program": "dft", "known_error": "On alloys and other crystals with few anions or none in our tests, it missed measured formation enthalpies by 0.05 eV per atom and volumes by 1.5% on average. Its competing phases and elements may have used any of our builds. Put on one zero, their energies agreed within 0.13 meV per atom in nine of ten, but about one magnetic run in fifty ended in another state."}, "notes": ["A learned potential took the relaxation's first steps, and DFT finished it. No distortion of lower symmetry was looked for, except any that an order of spins or orbitals brings, so the crystal may be unstable against one.", "The hull is built from a list of measured and predicted phases of these elements, in the same method. Most of those were relaxed by a learned potential and then loosely by DFT, which in a few left the potential's cell as it was.", "In our tests the cohesive energies of 22 transition metals missed by 0.4 eV per atom on average, and a compound carries its elements' errors in proportion.", "The states at the Fermi level are averaged over about 0.1 eV.", "A label such as Zn1 counts that element's sites, in the structure's order.", "The formation energy is relative to fcc Sr (ferromagnetic in r²SCAN, unlike the real metal; the moments lower that metal by about 8 meV per Sr atom), fcc Ag and hcp Zn.", "Our list of phases has no other structure of this formula, so none was compared."], "values": {"formation_energy_eV_per_atom": -0.11, "energy_above_hull_meV_per_atom": 113, "cohesive_energy_eV_per_atom": 1.97, "band_gap_eV": 0.0, "states_at_fermi_level_per_eV_per_atom": 0.42, "unenhanced_sommerfeld_coefficient_mJ_per_K2_per_mol_of_atoms": 0.98, "density_g_per_cm3": 6.81, "volume_Å3_per_atom": 19.2, "magnetic_order": "none", "dimensions_of_bonding": 3, "is_polar": false, "nearest_neighbours_Å": {"Ag–Zn": 2.56, "Sr–Ag": 3.32}, "neighbours": {"Sr": "4 Ag at 3.32 Å and 10 Zn (8 at 3.36 and 2 at 3.60 Å)", "Ag": "7 Zn (1 at 2.56, 2 at 2.61 and 4 at 2.73 Å) and 2 Sr at 3.32 Å", "Zn1": "2 Ag at 2.56 Å, 8 Zn at 2.79 Å and 2 Sr at 3.60 Å", "Zn2": "3 Ag (1 at 2.61 and 2 at 2.73 Å), 4 Zn (1 at 2.62, 1 at 2.70 and 2 at 2.79 Å) and 2 Sr at 3.36 Å [2 more Zn at 3.36 Å]"}, "lowest_mixture_of_other_formulas": [{"formula": "Sr4Zn51", "space_group": "R-3", "share_of_atoms": 0.546, "formation_energy_eV_per_atom": -0.219, "structure_is_from": "the Materials Project"}, {"formula": "Sr2Ag6Zn3", "space_group": "R-3c", "share_of_atoms": 0.436, "formation_energy_eV_per_atom": -0.226, "structure_is_by_analogy": true}, {"formula": "SrAg2", "space_group": "Imma", "share_of_atoms": 0.018, "formation_energy_eV_per_atom": -0.287, "structure_is_from": "the Materials Project"}], "energy_above_that_mixture_meV_per_atom": 113}, "structure": {"cell": {"a": 4.131, "b": 7.196, "c": 10.333}, "sites": [["Sr", "2a", 0, 0, 0], ["Ag", "4j", 0.5, 0, 0.252], ["Zn", "2d", 0.5, 0, 0.5], ["Zn", "8l", 0, 0.1823, 0.3693]], "relaxed_in": "r²SCAN", "before_relaxation": {"source": "a calculated one from the Alexandria database", "space_group": "Immm", "cell": {"a": 4.197, "b": 7.368, "c": 10.341}, "sites": [["Sr", "2a", 0, 0, 0], ["Ag", "4j", 0.5, 0, 0.2493], ["Zn", "2d", 0.5, 0, 0.5], ["Zn", "8l", 0, 0.1828, 0.3682]]}}, "notes_on_the_results": {"notes": ["No lower state came from starting with parallel spins."]}, "run_times": {"relaxation_and_ground_state": ["The learned potential PET-MAD, first guess at the structure, which DFT may not use (8 atoms): 11 s on 4 vCPUs (AMD EPYC).", "r²SCAN single point, 5 runs (8 atoms): from 15 s (288 k-points, light settings) to 38 s (576 k-points) on 4 vCPUs (Intel Xeon), summing to 2.1 min.", "r²SCAN relaxation, 2 runs (8 atoms): 12 s (288 k-points, 4 steps) and 16 s (576 k-points, 6 steps) on 16 vCPUs (Intel Xeon).", "r²SCAN single point with band energies (8 atoms, 288 k-points, bands at 244 k-points): 15 s on 16 vCPUs (Intel Xeon).", "Together these used 21 vCPU-minutes."]}}